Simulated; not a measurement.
{"formula": "ZnAlSbTe", "space_group": "R3m", "property": "point defect", "of": {"defect": "interstitial H"}, "method": {"name": "r²SCAN+rVV10 supercell at one k-point, searched from several starting structures in PBEsol, corrected for its size, and set against HSE06's band edges", "program": "VASP 6.6.1, with our DFT code for the band edges and the permittivity, and pydefect 0.10.1 for the correction", "known_error": "Hydrogen's levels were 0.07 eV from measured ones on average in eight semiconductors; formation energies were 0.5 eV off for Schottky and Frenkel pairs, nearly all in halides, and a like calculation of neutral oxygen vacancies was 0.8 eV off."}, "notes": ["Charges from +1 to −1 were calculated, in a supercell of 48 atoms whose images lie 11.5 Å apart. There, at one mean-value k-point, away from Γ, VASP relaxed eleven defect structures with PBEsol, and then, with r²SCAN+rVV10, the best at each charge that the defect held. A relaxation stops, often at its first step in the second functional, once it is predicted to gain under 4 meV more in the first or 8 meV in the second, and that gain is counted. One that runs out of steps may have up to 50 meV left. The size correction (after Kumagai and Oba) uses a static permittivity of 11.0 to 11.2 by axis.", "H₂ is taken as no richer than at 1000 K and 1 bar, and all else is at 0 K.", "Only its likeliest places were calculated, so a lower one may have been missed. Only the nearest neighbours are listed, so longer bonds may be left out.", "The remaining notes are on the crystal's structure and ground state.", "The gap in r²SCAN+rVV10 is typically 20 to 30% too narrow, by our tests.", "With spin–orbit coupling a gap in r²SCAN+rVV10 is usually too narrow, so it needn't be nearer the real one than the gap without."], "values": {"host_band_gap_eV": 2.05, "stable_charges": [1, -1], "transition_levels": [{"charges": "+1/-1", "above_valence_band_eV": 0.83, "below_conduction_band_eV": 1.22}], "formation_energy_with_fermi_level_at_valence_band_top_eV": {"+1": 1.08, "0": 2.6, "-1": 2.74}, "formation_energy_with_fermi_level_in_mid_gap_eV": 1.72, "growth_for_these_energies": {"favours_the_defect": "most", "chemical_potentials_from_elements_at_0_K_eV": {"H": -0.71}, "in_equilibrium_with": ["H₂ gas at 1000 K and 1 bar"]}}, "structure": {"cell": {"a": 4.33, "c": 21.197}, "sites": [["Zn", "3a", 0, 0, 0], ["Al", "3a", 0, 0, 0.4969], ["Sb", "3a", 0, 0, 0.1229], ["Te", "3a", 0, 0, 0.6225]], "relaxed_in": "r²SCAN+rVV10", "starting_structure": "a calculated one from the Alexandria database"}, "ground_state": {"method": "r²SCAN+rVV10", "program": "our DFT code", "energy_above_hull_meV_per_atom": 9, "magnetic_order": "none"}, "notes_on_the_results": {"notes": ["Aligned by the mean electrostatic potential, HSE06's valence-band top lies 0.22 eV below r²SCAN+rVV10's, and its conduction-band bottom 0.21 eV above r²SCAN+rVV10's, whose gap is 1.62 eV with the supercell's settings. These values leave out spin–orbit coupling, which narrows the ground state's gap by 0.22 eV. Unless it is said below, a deep level stays put while those edges move, so its depth changes by that edge's shift.", "The level (+1/−1) takes more than one electron at once (negative U), and there the charge 0 lies 0.69 eV higher.", "At a charge of +1, it has 1 Sb at 1.76 Å and 1 Zn at 1.80 Å. At a charge of −1, it has 2 Al at 1.79 to 1.84 Å."]}, "run_times": {"this_property": ["Our DFT code, r²SCAN single point, 2 runs (4 atoms): 4 s (108 k-points) and 7 s (392 k-points) on 4 vCPUs (Intel Xeon 6975P-C).", "Our DFT code, r²SCAN single point with band energies, 3 runs (4 atoms): from 6 s (196 k-points, bands at 4 k-points) to 7 s (108 k-points, bands at 9 k-points) on 4 vCPUs, summing to 20 s.", "Our DFT code, HSE06 single point (4 atoms, 108 k-points): 27 s on 16 vCPUs (AMD EPYC).", "Our DFT code, r²SCAN DFPT Γ-point phonons, permittivity and Born charges with their ground state (4 atoms, 196 k-points, further k-points of its own for the field's response): 30 s on 16 vCPUs (AMD EPYC).", "pydefect, finite-size charge corrections, 11 runs: 2 s each on 4 vCPUs (AMD EPYC), summing to 22 s.", "Its runs, timed or not, include those on the perfect crystal, and any on an element, but not those behind its hull of competing phases."]}}